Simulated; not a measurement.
{"formula": "CrSnSe2", "space_group": "P1", "property": "orbital make-up of the electronic states", "method": {"name": "r²SCAN, with Löwdin's projections of the states", "program": "our DFT code", "known_error": "In our tests on 61 crystals, our DFT code and VASP agreed within 0.05 eV on a centre and 1 point on a share nine times in ten, but another choice of orbitals often changes a share by 10 to 60% of itself, and typically moves a centre by 0.1 eV, or by 0.3 for an early metal's d and 0.7 for a metal's p."}, "notes": ["Our DFT code projects the states on free atoms' orbitals, made orthogonal by Löwdin's method, and our own script averages over energy, so counts and shares are approximate.", "A shell's centre is the mean energy of the middle 80% of its filled states, over all its element's atoms, and its marks are the means around their 10% and 90% points. Its count includes its share of the bonds, so a formally empty shell has one too.", "Energies are from the valence-band top, and states are counted down to −17 eV. A shell may have gaps between its marks, so its centre is a mean and needn't be a level. Weight in a distant band can pull a mark far out, and the centre too.", "The shares of the highest filled and the lowest empty state are means over any states that are degenerate with them. Those within 0.3 eV can differ, since a flatter band nearby can outweigh that state.", "The rest of the states lies in shells that aren't named, such as most elements' outer s, or in no orbital, as between the atoms. Most metals' empty p shells aren't projected on, so their neighbours' counts and shares take in part of that weight.", "These states are calculated without spin–orbit coupling, which would split Se 4p and Sn 5p.", "The remaining notes are on the crystal's structure and ground state.", "r²SCAN can choose the wrong magnetic order, or give one to a crystal that really has none."], "caution": "The crystal's structure or ground state is in some doubt; see the notes after the results.", "values": {"filled_shells": {"Cr 3d": {"electrons_per_atom": 4.8, "centre_eV": -2.17, "lower_mark_eV": -4.5, "upper_mark_eV": -0.8}, "Sn 5s": {"electrons_per_atom": 1.8, "centre_eV": -5.89, "lower_mark_eV": -8.6, "upper_mark_eV": -1.2}, "Sn 5p": {"electrons_per_atom": 1.9, "centre_eV": null, "lower_mark_eV": null, "upper_mark_eV": -0.8}, "Se 4p": {"electrons_per_atom": 4.6, "centre_eV": -3.04, "lower_mark_eV": -5.5, "upper_mark_eV": -1.0}}, "shares_within_0.3_eV_of_the_valence_band_top_percent": {"Se 4p": 54, "Cr 3d": 21, "Sn 5s": 11, "Sn 5p": 10, "the rest": 4}, "shares_within_0.3_eV_of_the_conduction_band_bottom_percent": {"Cr 3d": 53, "Se 4p": 21, "Sn 5p": 16, "Sn 5s": 1, "the rest": 8}, "shares_of_the_highest_filled_state_percent": {"Se 4p": 59, "Cr 3d": 17, "Sn 5s": 12, "Sn 5p": 9, "the rest": 4}, "shares_of_the_lowest_empty_state_percent": {"Cr 3d": 58, "Se 4p": 17, "Sn 5p": 14, "Sn 5s": 1, "the rest": 10}}, "structure": {"cell": {"a": 3.673, "b": 6.603, "c": 8.931, "alpha": 76.98, "beta": 78.25, "gamma": 73.91}, "sites": [["Cr", "1a", 0, 0, 0], ["Cr", "1a", 0.1145, 0.6026, 0.1653], ["Sn", "1a", 0.3087, 0.6487, 0.825], ["Sn", "1a", 0.6922, 0.1501, 0.4596], ["Se", "1a", 0.0412, 0.4525, 0.4612], ["Se", "1a", 0.4603, 0.8759, 0.2038], ["Se", "1a", 0.5813, 0.0361, 0.7984], ["Se", "1a", 0.7711, 0.389, 0.0631]], "relaxed_in": "r²SCAN", "starting_structure": "a calculated one from the Alexandria database"}, "ground_state": {"method": "r²SCAN", "program": "our DFT code", "energy_above_hull_meV_per_atom": 117, "magnetic_order": "antiferromagnetic"}, "notes_on_the_results": {"notes": ["Part of Sn 5p lies far down, among the s bands, which pull its lower mark down to −10.6 eV, and can pull its centre too, which comes out at −3.24 eV, so neither is given as a value.", "The remaining notes are on the crystal's structure and ground state.", "The crystal's relaxation began in space group Cm with 8 atoms in the primitive cell, and didn't keep that symmetry.", "Without a U, the gap in r²SCAN of a compound with moments on an open d shell can be several times too narrow."]}, "run_times": {"this_property": ["Our DFT code, r²SCAN single point with density of states (16 atoms, 100 k-points, 504-point k-mesh for the density of states, spin-polarised): 3.0 min on 16 vCPUs (AMD EPYC)."]}}